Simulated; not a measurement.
{"formula": "CsKGeSe2S", "space_group": "C2/m", "property": "spin–orbit splittings at the band edges", "method": {"name": "r²SCAN with spin–orbit coupling", "program": "dft", "known_error": "In our tests on 11 semiconductors with no atom heavier than tellurium, r²SCAN's split-off energies were typically 5% under the measured ones (in Carrier and Wei, arXiv:cond-mat/0403409), while its gaps are usually too narrow, and its spin splittings have had only one test against measurement (Sakano et al., arXiv:1205.3005)."}, "notes": ["The bands, and so the gap, were made self-consistent with spin–orbit coupling, with no atom moved.", "The crystal has an inversion, which with time reversal keeps every level twofold, so no band's spins are split.", "Coordinates of k are in the reciprocal axes of the conventional cell.", "The remaining notes are on the crystal's structure and ground state.", "The gap in r²SCAN+rVV10 is typically 20 to 30% too narrow, by our tests."], "structure": {"cell": {"a": 13.666, "b": 7.073, "c": 9.981, "beta": 126.34}, "sites": [["Cs", "4i", 0.1988, 0, 0.8297], ["K", "4i", 0.4205, 0, 0.6305], ["Ge", "4i", 0.1287, 0, 0.1945], ["Se", "4g", 0, 0.2513, 0], ["Se", "4i", 0.1234, 0, 0.4199], ["S", "4i", 0.3063, 0, 0.246]], "relaxed_in": "r²SCAN+rVV10", "starting_structure": "a calculated one from the Open Quantum Materials Database"}, "values": {"r²SCAN_gap_without_the_coupling_eV": 1.88, "r²SCAN_gap_with_the_coupling_eV": 1.87, "valence_top_at": "zone-boundary point k = (1, 0, 0)", "conduction_bottom_at": "zone-boundary point k = (1, 0, −0.5)", "valence_spin_splitting_meV": 0, "valence_spin_splitting_coefficient_α_eV_Å": 0, "conduction_spin_splitting_meV": 0, "conduction_spin_splitting_coefficient_α_eV_Å": 0}, "ground_state": {"method": "r²SCAN+rVV10", "program": "dft", "energy_above_hull_meV_per_atom": 2, "magnetic_order": "none"}, "notes_on_the_results": {"notes": ["Without the coupling, neither edge is a threefold level that lies clear of the other bands, so no split-off energy is given."]}, "run_times": {"this_property": ["r²SCAN single point, 2 runs (12 atoms): 9 s (30 k-points) and 18 s (108 k-points) on 4 vCPUs (Intel Xeon).", "r²SCAN single point with band energies (12 atoms, 30 k-points, bands at 63 k-points): 18 s on 16 vCPUs (Intel Xeon).", "r²SCAN single point with band energies (12 atoms, 30 k-points, bands at 10 k-points): 15 s on 4 vCPUs (Intel Xeon).", "r²SCAN+SOC single point with band energies (12 atoms, 30 k-points, with a search for the band edges over many further k-points): 31 s on 16 vCPUs (Intel Xeon).", "Together these used 16 vCPU-minutes."]}}